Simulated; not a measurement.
{"formula": "K4UNp3S8", "space_group": "R-3m", "property": "electric field gradients and quadrupole couplings", "method": {"name": "r²SCAN+rVV10", "program": "dft", "known_error": "In our tests on 74 crystals, none a known magnet or with a U, 83 quadrupole couplings lay typically 10% from the measured ones, but small ones can be far off, and in four salts with nearly degenerate d orbitals Fe's Mössbauer splittings were mostly 1.6 to 3 times too large."}, "notes": ["The gradients are for atoms at rest. Vzz is the tensor's principal value of largest size. A coupling is the size of eQVzz/h, for the isotope's tabulated quadrupole moment Q (Stone, IAEA, INDC(NDS)-0833, 2021). A site's number counts its element's sites in the structure's order.", "Spin–orbit coupling is left out, which can move the gradients at and beside U and Np. In our tests it moved some heavy elements' by next to nothing, and Bi's in Bi₂Se₃ by over half.", "The gradients are those of the magnetic state, whose order, uneven filling of the orbitals or slight distortion can give a site a gradient or an asymmetry that the structure's symmetry forbids. Where it makes a site's atoms differ, the largest is given. An NQR line leaves out the hyperfine field of that order, which would split it.", "The remaining notes are on the crystal's structure and ground state.", "A partly filled 5f shell has several states in r²SCAN, and a calculation can end in one that is up to 0.1 eV per atom above the lowest, with another gap and another ranking of the magnetic orders.", "The ground state's moments on uranium and neptunium are the spins alone, without the orbital moments that spin–orbit coupling brings. The real moments on uranium and neptunium, and their order, may be quite different, or they may vanish.", "r²SCAN puts the filled 5f levels of uranium and neptunium too high and the empty ones too low, which can close a gap, and then makes its magnetic order unreliable.", "r²SCAN+rVV10 can give a metal moments that are too large, or that the real one lacks, and can choose the wrong order."], "caution": "Some of these results are doubtful; see the notes after them.", "values": {"sites": {"K1": {"Vzz_1e21_V_per_m2": -1.45, "asymmetry": 0.0, "Vzz_axis": "along c", "isotope": "39K", "quadrupole_coupling_size_MHz": 2.11, "highest_NQR_line_MHz": 1.05}, "K2": {"Vzz_1e21_V_per_m2": -1.47, "asymmetry": 0.0, "Vzz_axis": "along c", "isotope": "39K", "quadrupole_coupling_size_MHz": 2.14, "highest_NQR_line_MHz": 1.07}, "U": {"Vzz_1e21_V_per_m2": null}, "Np": {"Vzz_1e21_V_per_m2": null}, "S1": {"Vzz_1e21_V_per_m2": -0.29, "asymmetry": 0.0, "isotope": "33S", "quadrupole_coupling_size_MHz": 0.489, "highest_NQR_line_MHz": 0.244}, "S2": {"Vzz_1e21_V_per_m2": -0.31, "asymmetry": 0.18, "isotope": "33S", "quadrupole_coupling_size_MHz": 0.523, "highest_NQR_line_MHz": 0.263}}}, "structure": {"cell": {"a": 8.268, "c": 21.873}, "sites": [["K", "3a", 0, 0, 0], ["K", "9e", 0.5, 0, 0], ["U", "3b", 0, 0, 0.5], ["Np", "9d", 0.5, 0, 0.5], ["S", "6c", 0, 0, 0.2362], ["S", "18h", 0.1663, 0.8337, 0.5698]], "relaxed_in": "r²SCAN+rVV10", "starting_structure": "a calculated one from the Alexandria database"}, "ground_state": {"method": "r²SCAN+rVV10", "program": "dft", "energy_above_hull_meV_per_atom": 0, "magnetic_order": "ferromagnetic", "kind_of_order_is_decided_in_this_method": false}, "notes_on_the_results": {"notes": ["In 10²¹ V/m², Vzz comes out as +4.7 (asymmetry 0.00) at U and +12.8 (asymmetry 0.19) at Np. That isn't given as a value, since the f shell may be partly filled, and this calculation can't be relied on for which of its orbitals are filled.", "At S1 and S2, a coarser mesh of k-points may change the gradient by up to a quarter, or by 0.04 × 10²¹ V/m² where it is small.", "The remaining notes are on the crystal's structure and ground state.", "The magnetic order is undecided, since the lowest states are too close to rank with confidence.", "The ground state's bands, in r²SCAN+rVV10, touch or overlap only slightly, and that functional can close a real gap."]}, "run_times": {"this_property": ["r²SCAN+rVV10 single point with electric field gradients, 2 runs (16 atoms, spin-polarised): 2.2 min (6×6×6 k-mesh) and 4.5 min (448 k-points) on 16 vCPUs (Intel Xeon)."]}}